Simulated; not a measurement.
{"material": "TiAl(101) on OsB₂(110) (ruthenium diboride structure)", "family": "metal films on ceramics with which they would react", "design": {"metal": "TiAl(101)", "substrate": "OsB2(110)"}, "interface": "TiAl(101) on OsB₂(110) (ruthenium diboride structure)", "metal_structure": "L1₀", "model": "A clean film on a clean face, at 0 K. It is strained to a common cell with at least six of its atoms to a layer, and never to a smaller one or a multiple of that, even where the two lattices match, so it usually meets the face at many different sites. The work of adhesion is the work to part them, or twice the metal's surface energy if that is less. The contact angle follows from it by the Young–Dupré equation.", "method": "r²SCAN+rVV10 with PAW at 450 eV, in the DFT code. The learned potential PET-MAD searched for the face's reconstruction and the film's placing, and DFT relaxed the lowest that it found, with the ceramic's lower half held and the film's outer layers rigid. There is no dipole correction. Each material's crystal and surface energy, and an insulator's band edges, were calculated once beforehand, and aren't among this design's timed runs.", "check_against_measurements": {"summary": "This method failed its check. On 45 pairs that would react, changes in the work of adhesion were 1.3 J/m² from those of liquid drops, mostly read at second hand, where 0.45 was allowed and predicting none gives 0.94. Under half of the large changes had the right sign. The drops' works were divided by 0.78, for temperature. A real drop lies on the products of its reaction, while this film lies on the unreacted crystal. The angle was not scored, and the height and any barrier are unchecked.", "properties": {}}, "warnings": ["The film is perfectly ordered, and none of its elements is let gather at a face. Its contact angle is only formal."], "work_of_adhesion_J_per_m2": 4.09, "work_to_part_J_per_m2": 4.18, "work_to_part_before_sides_relax_J_per_m2": 4.62, "work_to_part_by_PET_MAD_J_per_m2": 3.7, "given_back_as_sides_relax_J_per_m2": {"film": 0.13, "ceramic": 0.31}, "contact_angle_degrees": 0, "metal_surface_energy_J_per_m2": 2.05, "ceramic_surface_energy_mean_of_both_faces_J_per_m2": 2.48, "first_layer_above_highest_ceramic_atom_angstrom": 1.78, "first_layer_to_nearest_ceramic_atom": {"Al–B": {"least_angstrom": 2.2, "mean_angstrom": 2.31, "film_atoms": 5, "film_atoms_near_the_least": 5, "near_means_within_angstrom": 0.35}, "Al–Os": {"least_angstrom": 2.61, "mean_angstrom": 2.67, "film_atoms": 5, "film_atoms_near_the_least": 5, "near_means_within_angstrom": 0.35}, "Ti–B": {"least_angstrom": 2.18, "mean_angstrom": 2.28, "film_atoms": 5, "film_atoms_near_the_least": 5, "near_means_within_angstrom": 0.35}, "Ti–Os": {"least_angstrom": 2.56, "mean_angstrom": 2.84, "film_atoms": 5, "film_atoms_near_the_least": 2, "near_means_within_angstrom": 0.35}}, "in_the_top_angstrom_of_a_cell_of_the_bare_face": "4 B and 2 Os", "area_angstrom2": 67.0, "film_principal_strains": [0.0383, -0.0677], "angle_as_laid_between_film_shortest_in_plane_bond_and_face_shortest_repeat_degrees": 24.2, "k_mesh": [5, 2, 1], "crystals": ["OsB₂ is indexed in Pmmn, with a = 2.871 Å, b = 4.674 Å, c = 4.071 Å, as DFT relaxed it. It started from the Crystallography Open Database's entry 1510804, which PET-MAD relaxed first.", "TiAl is indexed in P4/mmm, with a = 2.806 Å, c = 4.057 Å, as DFT relaxed it. It started from the Materials Project's entry mp-1953, which PET-MAD relaxed first."], "structure_relaxed_by_PET_MAD": {"cell_angstrom": [[-5.485, 0.0, 0.0], [0.0, -12.214, 0.0], [0.0, 0.0, 28.111]], "elements": ["B", "B", "B", "B", "B", "B", "Os", "Os", "Os", "Os", "Os", "Os", "B", "B", "B", "B", "B", "B", "B", "B", "B", "B", "B", "B", "Os", "Os", "Os", "Os", "Os", "Os", "B", "B", "B", "B", "B", "B", "B", "B", "B", "B", "B", "B", "Os", "Os", "Os", "Os", "Os", "Os", "B", "B", "B", "B", "B", "B", "B", "B", "B", "B", "B", "B", "Os", "Os", "Os", "Os", "Os", "Os", "B", "B", "B", "B", "B", "B", "Ti", "Ti", "Ti", "Ti", "Ti", "Al", "Al", "Al", "Al", "Al", "Ti", "Ti", "Ti", "Ti", "Ti", "Al", "Al", "Al", "Al", "Al", "Ti", "Ti", "Ti", "Ti", "Ti", "Al", "Al", "Al", "Al", "Al", "Ti", "Ti", "Ti", "Ti", "Ti", "Al", "Al", "Al", "Al", "Al"], "positions_angstrom": [[-1.711, -6.668, 5.5], [-1.711, -2.596, 5.5], [-1.711, -10.739, 5.5], [-4.453, -5.548, 5.5], [-4.453, -1.476, 5.5], [-4.453, -9.619, 5.5], [-2.544, -4.695, 5.966], [-2.544, -0.624, 5.966], [-2.544, -8.766, 5.966], [-5.286, -7.52, 5.967], [-5.286, -3.449, 5.967], [-5.286, -11.592, 5.967], [-0.574, -5.528, 6.246], [-0.574, -1.456, 6.246], [-0.574, -9.599, 6.246], [-3.316, -6.688, 6.247], [-3.316, -2.616, 6.247], [-3.316, -10.759, 6.247], [-0.205, -6.666, 7.864], [-0.205, -2.594, 7.864], [-0.205, -10.737, 7.864], [-2.948, -5.548, 7.864], [-2.948, -1.477, 7.864], [-2.948, -9.62, 7.864], [-0.978, -4.693, 8.377], [-0.978, -0.621, 8.377], [-0.978, -8.764, 8.377], [-3.72, -7.521, 8.376], [-3.72, -3.449, 8.376], [-3.72, -11.592, 8.376], [-4.494, -5.542, 8.829], [-4.494, -1.471, 8.829], [-4.494, -9.614, 8.829], [-1.752, -6.672, 8.829], [-1.752, -2.6, 8.829], [-1.752, -10.743, 8.829], [-4.174, -6.659, 10.321], [-4.173, -2.601, 10.332], [-4.146, -10.748, 10.336], [-1.437, -5.543, 10.33], [-1.423, -1.474, 10.333], [-1.411, -9.609, 10.34], [-4.964, -4.697, 10.81], [-4.947, -0.64, 10.817], [-4.909, -8.779, 10.814], [-2.24, -7.507, 10.785], [-2.213, -3.446, 10.808], [-2.189, -11.582, 10.815], [-2.993, -5.548, 11.304], [-2.976, -1.493, 11.292], [-2.957, -9.608, 11.312], [-0.242, -6.67, 11.251], [-0.251, -2.604, 11.3], [-0.213, -10.73, 11.302], [-2.649, -6.648, 12.817], [-2.651, -2.58, 12.85], [-2.578, -10.72, 12.813], [-5.395, -5.58, 12.78], [-5.37, -1.505, 12.802], [-5.319, -9.67, 12.856], [-3.414, -4.656, 13.258], [-3.358, -0.575, 13.207], [-3.376, -8.723, 13.328], [-0.685, -7.609, 13.121], [-0.71, -3.514, 13.288], [-0.596, -11.646, 13.235], [-1.464, -5.654, 13.832], [-1.444, -1.478, 13.844], [-1.426, -9.66, 13.787], [-4.318, -6.636, 13.852], [-4.282, -2.533, 13.804], [-4.086, -10.773, 13.87], [-2.884, -2.435, 15.497], [-4.26, 0.006, 15.696], [-1.834, -4.798, 15.826], [-0.766, -7.138, 15.651], [-5.353, -9.723, 15.43], [-1.485, -0.049, 15.642], [-2.628, -9.809, 15.68], [-0.186, -2.481, 15.659], [-4.584, -4.93, 15.556], [-3.555, -7.378, 15.78], [-0.023, -0.914, 17.996], [-1.132, -10.692, 17.926], [-4.379, -3.376, 17.928], [-3.269, -5.801, 18.014], [-2.156, -8.234, 18.001], [-2.774, -0.903, 17.959], [-3.887, -10.669, 17.966], [-1.643, -3.304, 18.011], [-0.524, -5.779, 18.024], [-4.921, -8.24, 17.931], [-1.364, -1.757, 20.304], [-2.461, -11.528, 20.304], [-0.267, -4.2, 20.304], [-4.655, -6.642, 20.304], [-3.558, -9.085, 20.304], [-4.106, -1.757, 20.304], [-5.203, -11.528, 20.304], [-3.009, -4.2, 20.304], [-1.912, -6.642, 20.304], [-0.815, -9.085, 20.304], [-2.784, -2.547, 22.611], [-3.881, -0.105, 22.611], [-1.687, -4.99, 22.611], [-0.59, -7.433, 22.611], [-4.978, -9.876, 22.611], [-1.138, -0.105, 22.611], [-2.235, -9.876, 22.611], [-0.041, -2.547, 22.611], [-4.429, -4.99, 22.611], [-3.332, -7.433, 22.611]]}, "structure_relaxed_by_DFT": {"cell_angstrom": [[-5.485, 0.0, 0.0], [0.0, -12.214, 0.0], [0.0, 0.0, 28.111]], "elements": ["B", "B", "B", "B", "B", "B", "Os", "Os", "Os", "Os", "Os", "Os", "B", "B", "B", "B", "B", "B", "B", "B", "B", "B", "B", "B", "Os", "Os", "Os", "Os", "Os", "Os", "B", "B", "B", "B", "B", "B", "B", "B", "B", "B", "B", "B", "Os", "Os", "Os", "Os", "Os", "Os", "B", "B", "B", "B", "B", "B", "B", "B", "B", "B", "B", "B", "Os", "Os", "Os", "Os", "Os", "Os", "B", "B", "B", "B", "B", "B", "Ti", "Ti", "Ti", "Ti", "Ti", "Al", "Al", "Al", "Al", "Al", "Ti", "Ti", "Ti", "Ti", "Ti", "Al", "Al", "Al", "Al", "Al", "Ti", "Ti", "Ti", "Ti", "Ti", "Al", "Al", "Al", "Al", "Al", "Ti", "Ti", "Ti", "Ti", "Ti", "Al", "Al", "Al", "Al", "Al"], "positions_angstrom": [[-1.711, -6.668, 5.5], [-1.711, -2.596, 5.5], [-1.711, -10.739, 5.5], [-4.453, -5.548, 5.5], [-4.453, -1.476, 5.5], [-4.453, -9.619, 5.5], [-2.544, -4.695, 5.966], [-2.544, -0.624, 5.966], [-2.544, -8.766, 5.966], [-5.286, -7.52, 5.967], [-5.286, -3.449, 5.967], [-5.286, -11.592, 5.967], [-0.574, -5.528, 6.246], [-0.574, -1.456, 6.246], [-0.574, -9.599, 6.246], [-3.316, -6.688, 6.247], [-3.316, -2.616, 6.247], [-3.316, -10.759, 6.247], [-0.205, -6.666, 7.864], [-0.205, -2.594, 7.864], [-0.205, -10.737, 7.864], [-2.948, -5.548, 7.864], [-2.948, -1.477, 7.864], [-2.948, -9.62, 7.864], [-0.978, -4.693, 8.377], [-0.978, -0.621, 8.377], [-0.978, -8.764, 8.377], [-3.72, -7.521, 8.376], [-3.72, -3.449, 8.376], [-3.72, -11.592, 8.376], [-4.494, -5.542, 8.829], [-4.494, -1.471, 8.829], [-4.494, -9.614, 8.829], [-1.752, -6.672, 8.829], [-1.752, -2.6, 8.829], [-1.752, -10.743, 8.829], [-4.176, -6.646, 10.309], [-4.178, -2.588, 10.318], [-4.154, -10.738, 10.319], [-1.444, -5.551, 10.318], [-1.429, -1.484, 10.319], [-1.425, -9.616, 10.326], [-4.96, -4.684, 10.802], [-4.946, -0.626, 10.809], [-4.917, -8.758, 10.778], [-2.236, -7.506, 10.777], [-2.223, -3.453, 10.785], [-2.192, -11.591, 10.804], [-2.985, -5.551, 11.294], [-2.971, -1.498, 11.282], [-2.962, -9.611, 11.3], [-0.236, -6.66, 11.241], [-0.247, -2.596, 11.288], [-0.209, -10.715, 11.275], [-2.647, -6.655, 12.837], [-2.651, -2.588, 12.851], [-2.591, -10.723, 12.81], [-5.385, -5.584, 12.778], [-5.38, -1.494, 12.808], [-5.318, -9.649, 12.838], [-3.386, -4.658, 13.239], [-3.345, -0.574, 13.191], [-3.367, -8.729, 13.322], [-0.658, -7.601, 13.094], [-0.694, -3.509, 13.229], [-0.59, -11.629, 13.2], [-1.429, -5.647, 13.806], [-1.45, -1.477, 13.796], [-1.434, -9.626, 13.752], [-4.284, -6.66, 13.785], [-4.284, -2.544, 13.774], [-4.114, -10.787, 13.828], [-2.956, -2.389, 15.495], [-4.322, 0.01, 15.656], [-1.914, -4.791, 15.776], [-0.905, -7.176, 15.612], [-5.379, -9.7, 15.393], [-1.539, -0.03, 15.571], [-2.649, -9.769, 15.654], [-0.251, -2.489, 15.612], [-4.67, -4.932, 15.494], [-3.667, -7.376, 15.776], [-0.081, -0.883, 17.967], [-1.181, -10.662, 17.858], [-4.44, -3.35, 17.879], [-3.304, -5.754, 18.002], [-2.216, -8.199, 17.984], [-2.829, -0.875, 17.923], [-3.93, -10.644, 17.937], [-1.692, -3.284, 17.976], [-0.562, -5.747, 17.968], [-4.985, -8.218, 17.92], [-1.396, -1.754, 20.262], [-2.493, -11.525, 20.262], [-0.299, -4.196, 20.262], [-4.687, -6.639, 20.262], [-3.59, -9.082, 20.262], [-4.139, -1.754, 20.262], [-5.236, -11.525, 20.262], [-3.042, -4.196, 20.262], [-1.945, -6.639, 20.262], [-0.848, -9.082, 20.262], [-2.816, -2.544, 22.57], [-3.913, -0.101, 22.57], [-1.719, -4.987, 22.57], [-0.622, -7.43, 22.57], [-5.01, -9.873, 22.57], [-1.171, -0.101, 22.57], [-2.268, -9.873, 22.57], [-0.074, -2.544, 22.57], [-4.462, -4.987, 22.57], [-3.365, -7.43, 22.57]]}, "work_of_adhesion_is_capped": "The calculated work to part is larger than the metal's own work of cohesion, so the work of adhesion is the latter. The work to part is the interface's, and a margin of under about 0.1 J/m² doesn't settle which would break first.", "notes_on_the_results": {"warnings": ["By PET-MAD's energies of known phases, these two would react, by 0.55 eV an atom. This is their contact before any new phase has grown."]}, "run_times": ["search of a film's placings with PET-MAD (112 atoms): 77 s on 16 vCPUs (Intel Xeon).", "r²SCAN+rVV10 relaxation of a slab, 5 runs (40 to 112 atoms): 53 to 196 s each on 16 vCPUs (Intel Xeon)."]}